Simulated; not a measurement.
{"material": "amorphous SiO₂/largely crystalline HfO₂ with an oxide layer of 50% Lu and 50% Pa", "family": "dipole layers between amorphous silica and largely crystalline hafnia", "design": {"dopant": "Lu", "codopant": "Pa", "share": 50}, "added_cations_1e14_per_cm2": {"Lu": 3.63, "Pa": 3.63}, "method": "Learned potentials made this structure. NEP89 quenched the two films, and PET-MAD relaxed them, and then, with every mass set to 25 u, melted the middle of the stack at 5000 K, held it at 3200 K for 4.5 ps, cooled it to 1400 K in 9 ps and then to 100 K, and relaxed it. r²SCAN at 500 eV (PAW, Γ point, dipole correction) then relaxed it for up to 12 steps, towards 0.12 eV/Å. Atoms tagged 0 stayed where the potentials put them, and those tagged 2 moved as one body. The undoped stacks' and crystalline oxides' values were calculated beforehand in the DFT code, with the same PAW files. A threshold shift is the vacuum step of a blank, which is the same stack with a layer of HfO₂, less this stack's.", "check_against_measurements": "This method missed its check: for six elements, differences between mean shifts were 0.32 V off, where 0.25 was allowed and predicting no change gives 0.44. That supports a large change's direction, and not its size. The other quantities are unchecked. No measured shift was compared for Lu. No measured shift was compared for Pa.", "limits": "There is no silicon channel, gate metal or fixed charge, and the layer was put at the interface by hand. The potentials have no explicit long-range electrostatics. PET-MAD's energies favour large dipoles more than r²SCAN's do, so it probably exaggerates differences between layers. The slab's free faces can set its gap. The melt's height is fixed by an assumed volume for each oxide, which the added thickness mostly repeats.", "note": "This is one small glass. Its step scatters from glass to glass by 0.6 to 1.2 V, depending on the layer, so only the mean of many is a prediction. A state's shares are as the DFT code divides it among the atoms, and another division would give other shares.", "zero_of_the_shifts": "The blank only adds HfO₂ to HfO₂, which should shift nothing, yet its vacuum step lies 0.26 ± 0.05 V from that of the stack with no layer, for an unknown cause. So the zero of these shifts is unsure by about that much, and those from the blank were mostly more negative than the measured ones.", "threshold_shift_of_all_cells_V": {"mean": 0.011, "standard_error": 0.061, "cells": 128, "mean_from_the_stack_with_no_layer": 0.276}, "r2SCAN": {"vacuum_step_hafnia_less_silica_eV": -2.055, "slab_gap_eV": 2.576, "highest_filled_state_shares": {"Si": 0.02, "O": 0.79, "Hf": 0.0, "Pa": 0.01, "Lu": 0.18}, "lowest_empty_state_shares": {"Si": 0.0, "O": 0.14, "Hf": 0.01, "Pa": 0.84, "Lu": 0.0}, "threshold_shift_V": 0.271, "largest_force_left_eV_per_angstrom": 0.285, "dopants": {"Lu": {"effective_coordination_number": 5.1, "oxygen_bond_angstrom": 2.194, "share_of_its_oxygens_on_Si": 0.67, "share_of_its_oxygens_on_Hf": 0.22}, "Pa": {"effective_coordination_number": 5.7, "oxygen_bond_angstrom": 2.204, "share_of_its_oxygens_on_Si": 0.43, "share_of_its_oxygens_on_Hf": 0.52}}, "Si_O_Si_bridges": 39, "oxygens_on_one_Si": 18, "O_O_bonds": 0}, "structure_from_the_learned_potentials": {"cell_angstrom": [10.5, 10.5, 30.0], "elements": "Si Si Si O O Si O Si O O O O O Si O Si O Si O O O Si O O Si O O O O O Si Si Si O Si Si O Si O O O O Si O Si O O O O O Si Si O O O Si Si O O O Si O O Si O O O O O O O O O O Hf O Hf Hf Hf O O Hf O O O O O O Hf Hf O Hf Hf O O Hf Hf O O Hf Hf Hf O O O Hf O Hf O Hf Hf O O O O O Hf O O Hf O O O O O O O O O O Hf O O O O O Hf O O Hf O O O Hf O Pa Lu Lu Lu O O O O O O Pa O O O Lu O O O Pa Pa O O O", "tags": "011111111000010101011101111100100011001111100111110000000001000010010111211122221121122112212122121221212111221211121122111121211211222121222221111111111111111111111111", "positions_angstrom": [[6.223, 4.49, 6.808], [6.211, 4.066, 9.955], [8.742, 2.606, 11.302], [4.279, 0.866, 10.682], [9.513, 3.317, 15.462], [1.815, 5.608, 10.87], [1.092, 4.91, 9.578], [8.914, 4.835, 15.32], [1.689, 4.77, 12.264], [4.187, 0.811, 6.158], [7.568, 8.087, 6.26], [6.368, 3.982, 8.336], [7.666, 4.291, 6.06], [4.015, 6.073, 16.76], [9.73, 7.758, 7.741], [4.775, 2.086, 11.646], [4.166, 2.169, 8.352], [9.77, 0.08, 12.207], [9.373, 4.705, 7.995], [10.151, 9.144, 11.432], [3.153, 10.338, 13.775], [1.89, 10.01, 12.839], [4.89, 8.663, 6.613], [5.965, 10.013, 16.401], [6.22, 4.543, 15.866], [7.413, 3.251, 10.666], [7.796, 7.575, 12.359], [1.148, 8.724, 13.612], [3.679, 10.112, 8.451], [10.27, 10.38, 7.468], [6.928, 9.44, 9.301], [9.988, 9.17, 8.482], [6.169, 7.696, 7.068], [6.127, 0.39, 8.633], [6.484, 8.461, 12.172], [4.792, 6.105, 11.436], [9.416, 6.224, 5.711], [9.2, 7.764, 6.206], [9.862, 3.261, 10.337], [3.365, 6.016, 10.602], [3.001, 5.956, 15.497], [4.586, 8.414, 20.116], [1.052, 8.62, 10.683], [8.571, 9.499, 9.159], [10.389, 3.931, 9.007], [5.124, 7.642, 11.844], [6.614, 9.472, 10.882], [4.932, 3.302, 10.612], [0.993, 7.042, 11.014], [0.562, 0.628, 15.295], [9.216, 4.729, 6.365], [3.746, 9.859, 6.831], [6.428, 7.874, 8.692], [5.076, 3.48, 6.203], [2.205, 9.547, 6.291], [0.645, 10.102, 6.135], [0.906, 2.618, 6.466], [0.977, 9.071, 9.102], [0.717, 1.18, 5.663], [5.989, 5.59, 10.421], [3.995, 2.358, 6.732], [5.842, 6.102, 6.77], [2.51, 2.918, 6.34], [4.596, 0.791, 9.114], [6.054, 1.454, 12.468], [0.59, 2.769, 8.086], [10.373, 3.712, 5.789], [2.29, 9.379, 11.388], [10.183, 8.895, 5.44], [5.01, 3.669, 15.349], [3.809, 2.347, 12.906], [4.712, 5.266, 12.771], [9.706, 4.763, 22.738], [4.432, 5.97, 20.873], [9.287, 7.613, 17.102], [4.27, 1.326, 16.107], [0.957, 0.628, 23.031], [6.206, 8.536, 24.128], [2.702, 3.29, 24.13], [6.206, 10.01, 22.739], [4.426, 0.899, 20.958], [9.793, 1.716, 19.515], [6.205, 2.038, 22.545], [7.971, 1.335, 18.027], [5.906, 0.131, 18.872], [4.454, 1.993, 24.503], [0.955, 1.998, 24.503], [2.779, 1.029, 18.622], [6.262, 1.689, 20.359], [9.705, 3.292, 24.13], [2.707, 10.013, 22.744], [9.543, 7.509, 20.42], [6.202, 3.288, 24.13], [8.016, 6.088, 20.889], [0.955, 7.246, 24.504], [9.708, 8.541, 24.132], [6.233, 7.259, 20.429], [2.706, 2.04, 22.545], [5.026, 2.434, 18.798], [4.455, 0.626, 23.03], [4.453, 5.875, 23.023], [6.025, 1.633, 17.197], [6.208, 7.286, 22.541], [2.119, 8.78, 19.541], [7.951, 1.993, 24.501], [7.804, 9.776, 18.578], [8.087, 0.834, 20.595], [2.74, 1.917, 20.413], [7.956, 7.243, 24.497], [0.954, 5.88, 23.027], [8.06, 4.827, 18.822], [0.951, 4.44, 24.557], [9.42, 3.578, 19.493], [0.875, 1.207, 20.733], [6.234, 5.909, 18.974], [4.454, 4.434, 24.551], [2.746, 7.21, 20.494], [0.923, 6.506, 20.831], [9.711, 2.042, 22.547], [2.706, 8.539, 24.13], [8.815, 5.512, 16.8], [0.141, 1.607, 17.744], [9.676, 8.905, 18.932], [7.664, 8.63, 20.374], [7.954, 4.436, 24.553], [2.558, 9.861, 16.706], [9.708, 10.013, 22.743], [9.415, 6.395, 18.829], [6.768, 3.823, 17.262], [6.204, 4.76, 22.738], [4.852, 4.386, 19.393], [3.117, 3.774, 20.204], [4.457, 7.241, 24.497], [2.704, 7.29, 22.543], [9.716, 7.292, 22.544], [6.727, 3.622, 20.11], [7.954, 5.875, 23.026], [7.189, 8.072, 17.663], [2.702, 4.762, 22.742], [7.955, 0.625, 23.03], [4.457, 9.683, 24.555], [7.954, 9.685, 24.556], [0.958, 9.688, 24.56], [6.361, 8.218, 15.688], [7.382, 4.783, 14.788], [3.736, 9.633, 18.461], [1.995, 1.626, 16.501], [3.463, 4.208, 13.997], [0.37, 3.731, 13.589], [9.075, 10.134, 13.595], [0.55, 7.691, 16.198], [5.606, 6.102, 16.202], [9.117, 2.9, 12.82], [8.249, 7.677, 15.258], [4.406, 8.211, 15.015], [9.207, 1.086, 15.718], [9.891, 5.593, 14.252], [8.892, 9.748, 16.714], [6.991, 1.604, 15.347], [9.466, 7.798, 13.506], [6.267, 9.27, 13.644], [3.817, 4.883, 17.792], [1.847, 3.128, 14.971], [5.191, 0.712, 14.252], [2.41, 8.178, 15.376], [3.704, 7.494, 17.512], [0.786, 0.696, 12.533], [8.914, 0.98, 11.176]]}, "structure_after_r2SCAN": {"cell_angstrom": [10.5, 10.5, 30.0], "elements": "Si Si Si O O Si O Si O O O O O Si O Si O Si O O O Si O O Si O O O O O Si Si Si O Si Si O Si O O O O Si O Si O O O O O Si Si O O O Si Si O O O Si O O Si O O O O O O O O O O Hf O Hf Hf Hf O O Hf O O O O O O Hf Hf O Hf Hf O O Hf Hf O O Hf Hf Hf O O O Hf O Hf O Hf Hf O O O O O Hf O O Hf O O O O O O O O O O Hf O O O O O Hf O O Hf O O O Hf O Pa Lu Lu Lu O O O O O O Pa O O O Lu O O O Pa Pa O O O", "tags": "011111111000010101011101111100100011001111100111110000000001000010010111211122221121122112212122121221212111221211121122111121211211222121222221111111111111111111111111", "positions_angstrom": [[6.223, 4.49, 6.808], [6.177, 4.125, 9.937], [8.692, 2.66, 11.272], [4.223, 0.927, 10.676], [9.275, 3.661, 15.375], [1.765, 5.616, 10.879], [1.079, 4.93, 9.575], [8.821, 5.21, 15.214], [1.68, 4.789, 12.285], [4.187, 0.811, 6.158], [7.568, 8.087, 6.26], [6.368, 3.982, 8.336], [7.666, 4.291, 6.06], [3.88, 6.553, 16.681], [9.73, 7.758, 7.741], [4.748, 2.134, 11.64], [4.166, 2.169, 8.352], [9.724, 0.192, 12.033], [9.373, 4.705, 7.995], [10.118, 9.195, 11.361], [3.053, 10.466, 13.671], [1.83, 10.152, 12.68], [4.89, 8.663, 6.613], [6.61, 10.459, 16.006], [6.144, 5.082, 15.797], [7.382, 3.372, 10.697], [7.706, 7.609, 12.255], [1.026, 8.982, 13.565], [3.679, 10.112, 8.451], [10.27, 10.38, 7.468], [6.93, 9.456, 9.257], [9.988, 9.17, 8.482], [6.169, 7.696, 7.068], [6.127, 0.39, 8.633], [6.414, 8.513, 12.043], [4.746, 6.21, 11.33], [9.416, 6.224, 5.711], [9.2, 7.764, 6.206], [9.847, 3.349, 10.38], [3.293, 6.062, 10.569], [3.089, 6.524, 15.26], [4.483, 9.004, 19.767], [1.031, 8.608, 10.658], [8.571, 9.499, 9.159], [10.389, 3.931, 9.007], [5.037, 7.774, 11.625], [6.619, 9.572, 10.832], [4.909, 3.364, 10.628], [0.916, 7.049, 11.074], [0.325, 1.584, 14.783], [9.216, 4.729, 6.365], [3.746, 9.859, 6.831], [6.428, 7.874, 8.692], [5.076, 3.48, 6.203], [2.205, 9.547, 6.291], [0.645, 10.102, 6.135], [0.906, 2.618, 6.466], [0.977, 9.071, 9.102], [0.717, 1.18, 5.663], [5.923, 5.661, 10.331], [3.995, 2.358, 6.732], [5.842, 6.102, 6.77], [2.51, 2.918, 6.34], [4.596, 0.791, 9.114], [6.008, 1.442, 12.438], [0.59, 2.769, 8.086], [10.373, 3.712, 5.789], [2.286, 9.351, 11.347], [10.183, 8.895, 5.44], [4.973, 4.043, 15.49], [3.855, 2.465, 12.963], [4.741, 5.479, 12.733], [9.53, 5.404, 22.513], [4.243, 6.597, 20.66], [9.369, 8.071, 16.932], [4.296, 1.456, 16.079], [0.781, 1.269, 22.806], [6.03, 9.177, 23.903], [2.526, 3.93, 23.906], [6.03, 10.651, 22.514], [4.263, 1.459, 20.718], [9.621, 2.191, 19.282], [6.029, 2.678, 22.321], [7.858, 1.828, 17.672], [5.759, 0.658, 18.507], [4.278, 2.634, 24.278], [0.78, 2.639, 24.278], [2.713, 1.59, 18.388], [6.103, 2.228, 20.124], [9.53, 3.932, 23.906], [2.531, 10.654, 22.52], [9.366, 8.151, 20.212], [6.027, 3.929, 23.905], [7.855, 6.699, 20.678], [0.78, 7.887, 24.279], [9.533, 9.182, 23.907], [6.068, 7.84, 20.211], [2.53, 2.681, 22.32], [4.944, 3.018, 18.567], [4.279, 1.267, 22.805], [4.277, 6.515, 22.799], [5.951, 2.368, 16.935], [6.033, 7.927, 22.316], [2.071, 9.553, 19.425], [7.776, 2.634, 24.277], [7.669, 10.263, 18.134], [7.912, 1.434, 20.404], [2.564, 2.46, 20.196], [7.781, 7.884, 24.272], [0.779, 6.52, 22.803], [7.981, 5.413, 18.698], [0.776, 5.081, 24.332], [9.255, 4.064, 19.263], [0.702, 1.772, 20.533], [6.072, 6.457, 18.788], [4.278, 5.075, 24.327], [2.584, 7.87, 20.229], [0.778, 7.181, 20.609], [9.536, 2.683, 22.322], [2.53, 9.179, 23.905], [8.841, 5.953, 16.667], [0.018, 2.047, 17.57], [9.558, 9.517, 18.755], [7.454, 9.218, 20.005], [7.778, 5.076, 24.328], [2.156, 10.301, 16.566], [9.532, 10.654, 22.519], [9.365, 6.948, 18.693], [6.778, 4.405, 17.159], [6.029, 5.401, 22.513], [4.722, 4.94, 19.266], [2.985, 4.303, 20.039], [4.281, 7.882, 24.272], [2.528, 7.931, 22.319], [9.54, 7.933, 22.32], [6.571, 4.176, 19.97], [7.778, 6.516, 22.801], [7.25, 8.422, 17.406], [2.526, 5.403, 22.517], [7.779, 1.265, 22.806], [4.282, 10.324, 24.33], [7.778, 10.326, 24.331], [0.782, 10.329, 24.336], [6.485, 8.518, 15.512], [7.268, 5.325, 14.687], [3.654, 10.233, 18.17], [1.737, 2.031, 16.388], [3.469, 4.423, 13.928], [0.302, 3.751, 13.662], [9.007, 10.347, 13.432], [0.657, 7.868, 16.144], [5.496, 6.609, 16.113], [9.034, 2.828, 12.827], [8.38, 8.02, 15.076], [4.447, 9.164, 15.552], [8.9, 1.407, 15.306], [9.828, 5.782, 14.062], [9.117, 10.156, 16.481], [6.79, 2.154, 15.02], [9.468, 7.858, 13.268], [6.126, 9.272, 13.506], [3.722, 5.288, 17.602], [1.864, 3.694, 15.096], [5.163, 0.756, 14.239], [2.349, 8.636, 15.286], [3.338, 7.86, 17.521], [0.761, 0.804, 12.246], [8.854, 1.057, 10.995]]}, "run_times": ["melt and quench of 2 cells with the learned potential PET-MAD, 64 runs (168 atoms): 2,762 to 5,632 s each on 4 vCPUs (AMD EPYC, Intel Xeon).", "r²SCAN relaxation, 128 runs (168 atoms): 359 to 2,607 s each on 16 vCPUs (AMD EPYC, Intel Xeon).", "HSE06 single point, 4 runs (168 atoms): 468 to 1,078 s each on 16 vCPUs (AMD EPYC, Intel Xeon)."]}